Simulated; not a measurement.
{"formula": "Pd8Al2Sn", "space_group": "C2/m", "property": "orbital make-up of the electronic states", "method": {"name": "r²SCAN, with Löwdin's projections of the states", "program": "our DFT code", "known_error": "In our tests on 61 crystals, our DFT code and VASP agreed within 0.05 eV on a centre and 1 point on a share nine times in ten, but another choice of orbitals often changes a share by 10 to 60% of itself, and typically moves a centre by 0.1 eV, or by 0.3 for an early metal's d and 0.7 for a metal's p."}, "notes": ["Our DFT code projects the states on free atoms' orbitals, made orthogonal by Löwdin's method, and our own script averages over energy, so counts and shares are approximate.", "A shell's centre is the mean energy of the middle 80% of its filled states, over all its element's atoms, and its marks are the means around their 10% and 90% points. Its count includes its share of the bonds, so a formally empty shell has one too.", "Energies are from the Fermi level, and states are counted down to −12 eV, or −17 for Al 3p, Sn 5s and Sn 5p. A shell may have gaps between its marks, so its centre is a mean and needn't be a level. Weight in a distant band can pull a mark far out, and the centre too.", "Densities of states are of both spins, and are converged to about 5%, except beside narrow peaks and in dips. Those at the Fermi level are averaged over about 0.1 eV, so beside a steep edge they take in its tail.", "The rest of the states lies in shells that aren't named, such as most elements' outer s, or in no orbital, as between the atoms. Most metals' empty p shells aren't projected on, so their neighbours' counts and shares take in part of that weight.", "These states are calculated without spin–orbit coupling, which would split Sn 5p."], "values": {"filled_shells": {"Pd 4d": {"electrons_per_atom": 9.4, "centre_eV": -3.01, "lower_mark_eV": -5.0, "upper_mark_eV": -1.2}, "Al 3p": {"electrons_per_atom": 2.0, "centre_eV": -4.01, "lower_mark_eV": -6.3, "upper_mark_eV": -0.9}, "Sn 5s": {"electrons_per_atom": 1.3, "centre_eV": -8.13, "lower_mark_eV": -9.5, "upper_mark_eV": -2.1}, "Sn 5p": {"electrons_per_atom": 2.5, "centre_eV": -3.96, "lower_mark_eV": -5.8, "upper_mark_eV": -0.8}}, "states_at_the_fermi_level_per_eV_per_atom": 0.38, "mean_states_per_eV_per_atom_in_ranges_from_the_fermi_level": {"−1.5 to 0 eV": 0.81, "−0.3 to 0 eV": 0.38, "0 to 0.3 eV": 0.37, "0 to 1.5 eV": 0.33}, "shares_at_the_fermi_level_percent": {"Pd 4d": 53, "Al 3p": 16, "Sn 5p": 10, "Sn 5s": 2, "the rest": 19}, "states_at_the_fermi_level_per_eV_per_atom_of_its_element": {"Pd 4d": 0.28, "Al 3p": 0.34, "Sn 5s": 0.097, "Sn 5p": 0.41}}, "structure": {"cell": {"a": 13.809, "b": 4.075, "c": 6.263, "beta": 108.93}, "sites": [["Pd", "4i", 0.1039, 0, 0.4724], ["Pd", "4i", 0.178, 0, 0.9345], ["Pd", "4i", 0.336, 0, 0.7619], ["Pd", "4i", 0.4611, 0, 0.265], ["Al", "4i", 0.2882, 0, 0.3377], ["Sn", "2a", 0, 0, 0]], "relaxed_in": "r²SCAN", "starting_structure": "a calculated one from the Alexandria database"}, "ground_state": {"method": "r²SCAN", "program": "our DFT code", "energy_above_hull_meV_per_atom": 34, "magnetic_order": "none"}, "notes_on_the_results": {"notes": ["Within 1.5 eV of the Fermi level the density of states, per eV and atom and averaged over about 0.1 eV, is highest (1.50) at −1.45 eV. Within 1.5 eV of the Fermi level it is lowest (0.27) at the upper end of that range."]}, "run_times": {"this_property": ["Our DFT code, r²SCAN single point with density of states (11 atoms, 486 k-points, 3,179-point k-mesh for the density of states): 64 s on 16 vCPUs (AMD EPYC)."]}}